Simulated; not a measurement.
{"subject": "A step of wet etching: the Si–H bond of Si(GeH₃)(OH)₂–H, attacked in water by HF₂⁻, with 3 further water molecules", "context": "The cluster is a free molecule that stands for one site of SiGe, with no lattice to hold it. The etchant is met in buffered and dilute HF. Clusters and etchants are crossed systematically, so this needn't be a workable etch, and one step's rate isn't a film's etch rate.", "cluster_smiles": "O[Si:1](O)([GeH3])[H:2]", "etchant_smiles": "[F-:3].F", "numbered_atoms": "1 is the centre, 2 leaves it, and 3 or an atom like it attacks. Protons on N, O, S and halogens are free to move, so the names are of the starting forms.", "total_charge": -1, "method": {"search": "A learned potential (OrbMol-v2), with a correction for the solvent that we fitted to DFT, searched at random for the complexes, intermediates and saddles, with protons passing directly or by way of the other molecules. It kept only paths on which the named etchant breaks the named bond, though a water may bind the centre too, and which leave the cluster's other bonds whole. So an attack by another of the molecules, on another bond or on a capping group may be faster. Most of that search ran on a quicker network that we taught to copy the potential, which then refined the lowest. All structures are closed shells, so no path by way of radicals, or of the solid's own electrons and holes, was searched.", "structures_and_vibrations": "B3LYP-D4 in PySCF, in a C-PCM continuum of water with SMD's radii (but at least 2 Å for metals), then converged the lowest candidates, followed each saddle downhill to both its ends by relaxations in short steps, and gave the vibrations, by differences of its forces. Its basis is def2-SVP on H to F, and def2-TZVP on heavier atoms without the main groups' f functions, with diffuse functions on N, chalcogens and halogens. Every structure, vibration and energy here is from DFT or beyond. ", "energies": "Final energies are single points by PySCF, in the def2-TZVPD basis with density fitting, in SMD's continuum of water at 25 °C, with SMD18's radii for Br and I and at least 2 Å for each metal. Elements past Kr have def2's scalar-relativistic core potentials, and there is no other relativity, no spin–orbit coupling and no counterpoise correction. The second continuum is C-PCM, with 1.2 times the van der Waals radii (1.32 Å for H, and at least 2.4 Å for metals) and no surface tensions. The values in a vacuum are on the same structures. There most ions with two or more negative charges don't bind their last electrons, which only the basis holds in. CCSD(T) is a composite estimate of its basis limit in a vacuum, with ωB97M-V's solvation energy added: Hartree–Fock in quadruple zeta, MP2's correlation extrapolated from triple and quadruple zeta (both by PySCF), and Psi4's DLPNO-CCSD(T) less its local MP2 in triple zeta, with its normal cut-offs, but for a tight one on pairs and looser ones on triples. The bases are jun-cc-pV(n+d)Z for H, B to F and Al to Cl, cc-pwCVnZ for the d block, and aug-cc-pwCVnZ less its highest diffuse shell for the heavier p block, with core potentials from Cu on. The d block's outer cores and the heavier p block's d shells are correlated, and other cores are frozen. On 14 small reactions of ours, the local approximation was 0.014 eV (0.6% of their mean size) from canonical CCSD(T) on average, and at most 0.04 eV (3%), and bound every complex a little too weakly.", "charges_and_bond_orders": "Charges, Wiberg's bond orders (both in intrinsic atomic orbitals) and frontier levels are ωB97M-V's in SMD. Atoms are numbered by their lines in that point's own structure, and angles are in degrees.", "free_energies": "A free energy adds to each method's energy the zero-point and thermal terms of a rigid rotor and harmonic oscillator, with Grimme's free-rotor entropy for soft modes, at 1 mol/L. Each state is the lowest arrangement that was found for it, with no symmetry number or entropy of conformers, so values are for one bond. Changes of conformer and of hydrogen bonds, the moves of protons away from an intermediate's centre or within the reactants' and products' complexes, and a metal's uptake of water are all taken to be fast.", "barriers_and_rates": "The barrier is the largest rise in free energy along the path, from the separate reactants, their complex, or any intermediate that is reached before that rise's top. B3LYP-D4, with estimated thermal terms, judges which minima off the path are so reached. But where such a minimum seemed deep enough to raise the barrier, and its way in lay within about 30 kJ/mol of that top, ωB97M-V at 25 °C settles it for all methods. Every method's barrier is along the path that is lowest by ωB97M-V, which needn't be its own lowest. Rates are Eyring's, with no tunnelling or recrossing. The continuum is that of pure water at 25 °C at every temperature, which is a rough stand-in for a hot or concentrated bath, and its own entropy is counted in the energy. Bringing molecules together costs a gas's entropy here, so a barrier from the separate reactants probably grows too fast with temperature, by roughly 15 kJ/mol in 100 K, and these rates give no reliable activation energy."}, "known_errors": "These calculations missed their check against measurements, in every method. On 31 measured rates of molecules in water, ωB97M-V's barriers are 13 kJ/mol (17%) off on average, which is over a hundredfold in rate. It orders 49 of 53 clearly different pairs of molecules' rates rightly, but its differences are about as far off as the measured ones are large. Against 19 etch rates of Si, Ge and their compounds, each taken as one site's barrier, it's 27 kJ/mol (30%) off, and orders only 16 of 21 clear pairs rightly, so it doesn't predict selectivities. Its 22 activation energies are 30 kJ/mol (51%) too low on average. No molecule tested an oxidation, fluoride's attack on Si, or any bond of Si or Ge but Si–O, and nothing tested HfO₂, ZrO₂, a low-k film or any III–V compound but AlN. For Si–Si and Si–H bonds, ωB97M-V's barriers are 4 kJ/mol (5%) off on average against five etch rates of silicon, in baths with no oxidant. In our own tests, three new searches in place of the one, with an earlier and less thorough way of following them up, moved 102 barriers by 4 kJ/mol (6%) on average, 13 of them by over 10, and by at most 26. Converging and vibrating the structures again in a triple-zeta basis on every atom moved 21 smaller cases' barriers by 1.2 kJ/mol (1.4%) on average, and by at most 4. The forces leave out the grid's response. Adding it, on a finer grid, moved 34 structures' free energies by 0.3 kJ/mol on average (0.4% of a typical barrier), and by at most 3.", "separate_reactants": {"about": "The zero of every level is the cluster alone at 1 mol/L, and the etchant together with its waters at 1 mol/L, each in the continuum. The etchant's waters are arranged as in a further search, for forms with fewer hydrogen bonds, whose softer vibrations lower the free energy. ", "cluster": {"centre": "Si2", "centre's_charge": 1.28, "centre's_neighbours": [{"atoms": "Si2–H6", "group": "H, which leaves", "length_ang": 1.477, "bond_order": 0.89, "charge": -0.18}, {"atoms": "Si2–O1", "group": "OH", "length_ang": 1.658, "bond_order": 0.75, "charge": -0.91, "hydrogen_bonds_accepted": 0, "angle_from_the_leaving_atom": 104}, {"atoms": "Si2–O3", "group": "OH", "length_ang": 1.658, "bond_order": 0.75, "charge": -0.91, "hydrogen_bonds_accepted": 0, "angle_from_the_leaving_atom": 104}, {"atoms": "Si2–Ge4", "group": "GeH₃", "length_ang": 2.392, "bond_order": 0.92, "charge": 0.14, "angle_from_the_leaving_atom": 115}], "highest_filled_eV": -9.667, "lowest_empty_eV": 0.887}, "etchant_with_its_waters": {"molecules": "HF₂⁻ + 3 H₂O", "highest_filled_eV": -11.33, "imaginary_modes_counted_as_real_per_cm": ["52i"]}}, "mechanism": "associative: the centre takes a new group, and the bond breaks afterwards", "lowest_path_found": [{"point": "the reactants' complex", "molecules": "GeSiH₆O₂ + HF₂⁻ + 3 H₂O", "free_energy_at_25_C_kJ_per_mol": {"ωB97M-V": 21.0, "PBE0-D3(BJ)": 15.0, "r²SCAN-D4": 10.0, "LC-ωPBE-D3(BJ)": 24.0, "ωB97M-V in C-PCM": 15.3}, "energy_without_thermal_terms_by_ωB97M-V_kJ_per_mol": -52.0, "centre": "Si2", "centre's_charge": 1.27, "centre's_neighbours": [{"atoms": "Si2–H5", "group": "H, which leaves", "length_ang": 1.482, "bond_order": 0.88, "charge": -0.19}, {"atoms": "Si2–O1", "group": "OH", "length_ang": 1.646, "bond_order": 0.79, "charge": -0.94, "hydrogen_bonds_accepted": 0, "angle_from_the_leaving_atom": 105}, {"atoms": "Si2–O3", "group": "OH", "length_ang": 1.654, "bond_order": 0.75, "charge": -0.92, "hydrogen_bonds_accepted": 1, "angle_from_the_leaving_atom": 108}, {"atoms": "Si2–Ge4", "group": "GeH₃", "length_ang": 2.395, "bond_order": 0.91, "charge": 0.12, "angle_from_the_leaving_atom": 113}]}, {"point": "saddle 1", "what": "Between the two ends of its descents, Si2–F6 forms, H16 moves from O10 to F7 and H22 moves from F6 to O10.", "unstable_mode_per_cm": "132i", "that_mode_mostly_changes": ["Si2–F6", "F6–H22", "F7–H16"], "free_energy_at_25_C_kJ_per_mol": {"ωB97M-V": 62.3, "PBE0-D3(BJ)": 60.5, "r²SCAN-D4": 50.0, "LC-ωPBE-D3(BJ)": 67.4, "ωB97M-V in C-PCM": 57.8}, "energy_without_thermal_terms_by_ωB97M-V_kJ_per_mol": -14.3, "centre": "Si2", "centre's_charge": 1.27, "centre's_neighbours": [{"atoms": "Si2–H5", "group": "H, which leaves", "length_ang": 1.475, "bond_order": 0.87, "charge": -0.2}, {"atoms": "Si2–O1", "group": "OH", "length_ang": 1.707, "bond_order": 0.66, "charge": -0.94, "hydrogen_bonds_accepted": 0, "angle_from_the_leaving_atom": 95}, {"atoms": "Si2–O3", "group": "OH", "length_ang": 1.672, "bond_order": 0.71, "charge": -0.9, "hydrogen_bonds_accepted": 1, "angle_from_the_leaving_atom": 115}, {"atoms": "Si2–Ge4", "group": "GeH₃", "length_ang": 2.385, "bond_order": 0.91, "charge": 0.14, "angle_from_the_leaving_atom": 123}, {"atoms": "Si2–F6", "group": "F", "length_ang": 2.231, "bond_order": 0.19, "charge": -0.68, "hydrogen_bonds_accepted": 1, "angle_from_the_leaving_atom": 77}], "other_changing_bonds": [{"atoms": "F6–H22", "length_ang": 1.396, "bond_order": 0.22}, {"atoms": "F7–H16", "length_ang": 1.226, "bond_order": 0.33}, {"atoms": "O10–H16", "length_ang": 1.134, "bond_order": 0.5}, {"atoms": "O10–H22", "length_ang": 1.047, "bond_order": 0.62}]}, {"point": "intermediate 1", "what": "an adduct", "molecules": "GeSiH₆O₂F⁻ + HF + 3 H₂O", "free_energy_at_25_C_kJ_per_mol": {"ωB97M-V": 32.8, "PBE0-D3(BJ)": 34.1, "r²SCAN-D4": 26.5, "LC-ωPBE-D3(BJ)": 39.5, "ωB97M-V in C-PCM": 25.1}, "energy_without_thermal_terms_by_ωB97M-V_kJ_per_mol": -40.9, "centre": "Si2", "centre's_charge": 1.29, "centre's_neighbours": [{"atoms": "Si2–H5", "group": "H, which leaves", "length_ang": 1.482, "bond_order": 0.85, "charge": -0.22}, {"atoms": "Si2–O1", "group": "OH", "length_ang": 1.697, "bond_order": 0.68, "charge": -0.89, "hydrogen_bonds_accepted": 1, "angle_from_the_leaving_atom": 118}, {"atoms": "Si2–O3", "group": "OH", "length_ang": 1.837, "bond_order": 0.48, "charge": -0.81, "hydrogen_bonds_accepted": 1, "angle_from_the_leaving_atom": 87}, {"atoms": "Si2–Ge4", "group": "GeH₃", "length_ang": 2.398, "bond_order": 0.9, "charge": 0.13, "angle_from_the_leaving_atom": 123}, {"atoms": "Si2–F7", "group": "F", "length_ang": 1.779, "bond_order": 0.43, "charge": -0.64, "hydrogen_bonds_accepted": 1, "angle_from_the_leaving_atom": 89}]}, {"point": "saddle 2", "what": "Between the two ends of its descents, Si2–H5 breaks and H16 moves from F7 to H5.", "unstable_mode_per_cm": "340i", "that_mode_mostly_changes": ["H5–H16", "F7–H16", "Si2–H5"], "free_energy_at_25_C_kJ_per_mol": {"ωB97M-V": 64.0, "PBE0-D3(BJ)": 57.2, "r²SCAN-D4": 41.5, "LC-ωPBE-D3(BJ)": 72.2, "ωB97M-V in C-PCM": 58.2}, "energy_without_thermal_terms_by_ωB97M-V_kJ_per_mol": -7.1, "centre": "Si2", "centre's_charge": 1.5, "centre's_neighbours": [{"atoms": "Si2–H5", "group": "H₂, which leaves", "length_ang": 1.845, "bond_order": 0.34, "charge": -0.33}, {"atoms": "Si2–O1", "group": "OH", "length_ang": 1.67, "bond_order": 0.72, "charge": -0.91, "hydrogen_bonds_accepted": 0, "angle_from_the_leaving_atom": 85}, {"atoms": "Si2–O3", "group": "OH", "length_ang": 1.663, "bond_order": 0.71, "charge": -0.9, "hydrogen_bonds_accepted": 1, "angle_from_the_leaving_atom": 90}, {"atoms": "Si2–Ge4", "group": "GeH₃", "length_ang": 2.384, "bond_order": 0.88, "charge": 0.12, "angle_from_the_leaving_atom": 82}, {"atoms": "Si2–F6", "group": "F", "length_ang": 1.681, "bond_order": 0.51, "charge": -0.64, "hydrogen_bonds_accepted": 0, "angle_from_the_leaving_atom": 176}], "other_changing_bonds": [{"atoms": "H5–H16", "length_ang": 1.029, "bond_order": 0.39}, {"atoms": "F7–H16", "length_ang": 1.124, "bond_order": 0.42}]}, {"point": "the products' complex", "molecules": "GeSiH₅O₂F + F⁻ + H₂ + 3 H₂O", "free_energy_at_25_C_kJ_per_mol": {"ωB97M-V": -75.5, "PBE0-D3(BJ)": -71.1, "r²SCAN-D4": -89.8, "LC-ωPBE-D3(BJ)": -66.0, "ωB97M-V in C-PCM": -81.1}, "energy_without_thermal_terms_by_ωB97M-V_kJ_per_mol": -132.9, "centre": "Si2", "centre's_charge": 1.64, "centre's_neighbours": [{"atoms": "Si2–H5", "group": "H₂, which leaves", "length_ang": 3.679, "bond_order": 0, "charge": -0.01}, {"atoms": "Si2–O1", "group": "OH", "length_ang": 1.621, "bond_order": 0.81, "charge": -0.96, "hydrogen_bonds_accepted": 0}, {"atoms": "Si2–O3", "group": "OH", "length_ang": 1.628, "bond_order": 0.78, "charge": -0.95, "hydrogen_bonds_accepted": 0}, {"atoms": "Si2–Ge4", "group": "GeH₃", "length_ang": 2.384, "bond_order": 0.88, "charge": 0.11}, {"atoms": "Si2–F6", "group": "F", "length_ang": 1.628, "bond_order": 0.6, "charge": -0.6, "hydrogen_bonds_accepted": 0}]}], "barrier": {"at_25_C_kJ_per_mol": {"ωB97M-V": 64.0, "PBE0-D3(BJ)": 60.5, "r²SCAN-D4": 50.0, "LC-ωPBE-D3(BJ)": 72.2, "ωB97M-V in C-PCM": 58.2}, "range_over_the_methods_kJ_per_mol": 22.2, "that_range_as_percent_of_ωB97M-V's_barrier": 35, "by_ωB97M-V_it_runs": "from the separate reactants to saddle 2", "its_parts_by_ωB97M-V_kJ_per_mol": {"energy_in_a_vacuum": -74.7, "the_continuum": 67.6, "zero_point_energy": 6.9, "thermal_enthalpy": -7.1, "minus_T_times_entropy": 71.2}, "the_same_rise_by_the_structures'_B3LYP-D4_kJ_per_mol": 77.5}, "rates": [{"celsius": 25, "barrier_by_ωB97M-V_kJ_per_mol": 64.0, "log10_of_the_rate_per_second_with_1_mol_per_L_of_etchant": {"ωB97M-V": 1.6, "PBE0-D3(BJ)": 2.2, "r²SCAN-D4": 4.0, "LC-ωPBE-D3(BJ)": 0.1, "ωB97M-V in C-PCM": 2.6}, "log10_of_the_dilute_rate_constant_from_the_separate_reactants_by_ωB97M-V_L_per_mol_s": 1.6}, {"celsius": 80, "barrier_by_ωB97M-V_kJ_per_mol": 76.4, "log10_of_the_rate_per_second_with_1_mol_per_L_of_etchant": {"ωB97M-V": 1.6, "PBE0-D3(BJ)": 2.0, "r²SCAN-D4": 3.6, "LC-ωPBE-D3(BJ)": 0.4, "ωB97M-V in C-PCM": 2.4}}], "net_reaction": {"about": "That bond's reaction with the neutral reagent, between separate molecules in the continuum with no explicit water, each at 1 mol/L but for water, which is pure. Against eight measured equilibria, ωB97M-V's net reactions are 28 kJ/mol (109%) too favourable for the four in which HF replaces a borate's OH, and 6 (47%) off on average for the rest. Against the NBS tables (Wagman et al., J. Phys. Chem. Ref. Data 11, Suppl. 2, 1982), ωB97M-V in SMD hydrates a lone HF 14 kJ/mol (43%) too weakly, and a water 4 kJ/mol (16%) too strongly, which by itself makes the side with HF too high.", "smiles": "F + O[SiH](O)[GeH3] >> O[Si](O)(F)[GeH3] + [H][H]", "free_energy_at_25_C_kJ_per_mol": {"ωB97M-V": -126.3, "PBE0-D3(BJ)": -116.8, "r²SCAN-D4": -133.7, "LC-ωPBE-D3(BJ)": -120.7, "CCSD(T)": -124.4, "ωB97M-V in C-PCM": -130.4}, "energy_without_thermal_terms_by_ωB97M-V_kJ_per_mol": -122.1}, "starts_in_the_search": 8766, "series": ["Si–H, with OH or GeH₃ on the centre, in which what changes is the number of GeH₃ groups on the centre", "Si(GeH₃)–H, with H or OH on the centre, in which what changes is the number of OH groups on the centre", "Si(GeH₃)(OH)₂–H with each etchant"], "structures_ang": {"the separate cluster": ["O -0.442 -1.701 1.087", "Si 0.398 -0.875 -0.080", "O 1.960 -0.558 0.377", "Ge -0.744 1.148 -0.652", "H -0.823 -1.207 1.831", "H 0.532 -1.844 -1.187", "H 2.138 0.203 0.952", "H -0.826 2.081 0.575", "H -0.011 1.902 -1.780", "H -2.182 0.850 -1.123"], "the reactants' complex": ["O -1.489 1.222 1.545", "Si 0.150 1.367 1.520", "O 0.694 1.782 0.013", "Ge 1.190 -0.677 2.211", "H 0.438 2.501 2.431", "F -1.565 -1.026 -2.003", "F 0.573 -1.855 -2.120", "O -2.441 -1.051 0.495", "O -1.275 1.694 -2.056", "O 2.260 0.039 -1.244", "H -1.876 0.388 1.157", "H 1.294 1.145 -0.471", "H 2.729 -0.561 2.254", "H 0.714 -1.086 3.623", "H 0.835 -1.832 1.248", "H -0.436 -1.474 -2.069", "H -1.999 -1.791 0.939", "H -2.120 -1.087 -0.441", "H -1.413 0.723 -2.072", "H -0.623 1.823 -1.339", "H 2.687 0.428 -2.023", "H 1.673 -0.670 -1.598"], "saddle 1": ["O 0.846 1.837 2.508", "Si 0.302 1.321 0.975", "O 0.352 -0.340 1.162", "Ge 1.958 2.148 -0.529", "H -1.036 1.932 1.096", "F -0.608 0.913 -1.022", "F -0.986 -2.656 -2.112", "O -2.080 -1.546 1.533", "O 1.227 -1.854 -0.918", "O -2.212 -0.927 -1.075", "H 1.755 1.597 2.741", "H 0.617 -0.876 0.368", "H 2.429 1.058 -1.522", "H 3.236 2.662 0.191", "H 1.443 3.332 -1.381", "H -1.654 -1.773 -1.583", "H -1.191 -1.112 1.557", "H -2.639 -1.015 2.121", "H 1.656 -1.216 -1.508", "H 0.439 -2.184 -1.423", "H -2.305 -1.185 -0.115", "H -1.548 -0.117 -1.065"], "intermediate 1": ["O -0.525 -1.154 -0.342", "Si 0.816 -0.182 -0.711", "O 1.753 -0.917 0.688", "Ge 2.394 -0.993 -2.325", "H 0.953 1.121 -0.017", "F 1.214 -0.348 2.916", "F -0.092 0.626 -2.010", "O -2.361 2.044 -1.257", "O -1.450 -0.538 2.216", "O -2.310 1.974 1.546", "H -1.260 -1.047 -0.965", "H 1.922 -1.871 0.638", "H 1.740 -1.355 -3.682", "H 3.163 -2.252 -1.850", "H 3.475 0.071 -2.643", "H 1.476 -0.615 1.893", "H -2.341 2.006 -0.274", "H -1.559 1.563 -1.540", "H -0.576 -0.442 2.650", "H -1.211 -0.849 1.312", "H -3.197 2.088 1.919", "H -2.024 1.069 1.836"], "saddle 2": ["O -3.227 -0.258 -0.228", "Si -1.644 0.259 -0.353", "O -0.870 0.748 1.036", "Ge -0.307 -0.221 -2.267", "H -1.225 -1.492 0.046", "F -2.101 1.818 -0.786", "F 0.007 -3.001 0.962", "O 0.997 -0.810 2.259", "O 1.097 2.636 0.627", "O 2.797 0.460 0.540", "H -3.324 -1.188 0.021", "H -0.285 0.103 1.512", "H -0.911 -1.405 -3.060", "H 1.099 -0.679 -1.808", "H -0.102 0.943 -3.270", "H -0.646 -2.225 0.478", "H 0.786 -1.689 1.878", "H 1.712 -0.447 1.685", "H 0.307 2.061 0.767", "H 0.939 3.078 -0.220", "H 2.254 1.285 0.497", "H 2.647 0.027 -0.315"], "the products' complex": ["O -2.160 -0.163 0.236", "Si -1.431 1.165 -0.339", "O -0.285 1.793 0.632", "Ge -0.731 0.945 -2.608", "H 2.152 1.563 -1.071", "F -2.598 2.301 -0.339", "F -0.897 -2.253 0.739", "O -0.068 -1.512 3.103", "O 1.390 -1.685 -0.387", "O 1.561 0.195 1.636", "H -1.644 -1.025 0.425", "H 0.431 1.202 1.020", "H -1.928 0.582 -3.512", "H 0.325 -0.168 -2.769", "H -0.113 2.256 -3.135", "H 2.855 1.665 -1.342", "H -0.441 -1.838 2.238", "H -0.807 -1.068 3.545", "H 0.504 -1.952 -0.015", "H 1.186 -1.240 -1.224", "H 1.657 -0.432 0.878", "H 1.041 -0.332 2.288"]}, "run_times": ["search by a learned potential (OrbMol-v2) plus a model of solvation, 2 runs (12 to 22 atoms): 333 to 1,121 s each on 16 vCPUs (AMD EPYC).", "convergence of saddles, with the descents to their ends, by B3LYP-D4 in C-PCM water, in PySCF, 2 runs (22 atoms): 409 to 556 s each on 8 vCPUs (AMD EPYC).", "relaxation of the lowest candidates by B3LYP-D4 in C-PCM water, in PySCF, 4 runs (22 atoms): 196 to 308 s each on 8 vCPUs (AMD EPYC, Intel Xeon).", "vibrations by B3LYP-D4 in C-PCM water, in PySCF, 6 runs (22 atoms): 415 to 496 s each on 16 vCPUs (AMD EPYC, Intel Xeon).", "search by a learned potential (OrbMol-v2) plus a model of solvation, 4 runs (2 to 10 atoms): 11 to 236 s each on 4 vCPUs (AMD EPYC).", "relaxation of the lowest candidates by B3LYP-D4 in C-PCM water, in PySCF, 5 runs (2 to 12 atoms): 12 to 122 s each on 4 vCPUs (AMD EPYC, Intel Xeon).", "vibrations by B3LYP-D4 in C-PCM water, in PySCF, 5 runs (2 to 12 atoms): 4 to 189 s each on 4 vCPUs (AMD EPYC, Intel Xeon).", "def2-TZVPD single points in PySCF, in four functionals in SMD water, and in ωB97M-V also in C-PCM and a vacuum, 10 runs (2 to 22 atoms): 5 to 647 s each on 4 vCPUs (AMD EPYC, Intel Xeon)."]}